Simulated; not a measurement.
{"formula": "K4Br3Cl", "space_group": "Pm-3m", "property": "relaxed structure and formation energy", "method": {"name": "r²SCAN+rVV10", "program": "dft"}, "notes": ["A learned potential took the relaxation's first steps, and DFT finished it. No distortion of lower symmetry was looked for, except any that an order of spins or orbitals brings, so the crystal may be unstable against one.", "The hull is built from a list of measured and predicted phases of these elements, in the same method. Most of those were relaxed by a learned potential and then loosely by DFT, which in a few left the potential's cell as it was.", "A label such as K1 counts that element's sites, in the structure's order.", "The formation energy is relative to bcc K, solid Br₂ and Cl₂ molecules.", "The gap of a halide in r²SCAN+rVV10 is typically 25 to 35% too narrow, by our tests."], "structure": {"cell": {"a": 6.472}, "sites": [["K", "1a", 0, 0, 0], ["K", "3c", 0, 0.5, 0.5], ["Br", "3d", 0.5, 0, 0], ["Cl", "1b", 0.5, 0.5, 0.5]], "relaxed_in": "r²SCAN+rVV10", "before_relaxation": {"source": "a calculated one from the Open Quantum Materials Database", "space_group": "Pm", "cell": {"a": 6.59, "b": 6.59, "c": 6.59, "beta": 90}, "sites": [["K", "1a", 0, 0, 0], ["K", "1a", 0.4894, 0, 0.4999], ["K", "1b", 0.5, 0.5, 0.0144], ["K", "1b", 0.9895, 0.5, 0.5144], ["Br", "1a", 0.5, 0, 0], ["Br", "1a", 0.9894, 0, 0.5], ["Br", "1b", 0.4894, 0.5, 0.5143], ["Cl", "1b", 0.9999, 0.5, 0.0141]]}}, "values": {"formation_energy_eV_per_atom": -2.05, "energy_above_hull_meV_per_atom": 7, "cohesive_energy_eV_per_atom": 3.23, "band_gap_eV": 5.2, "gap_is_direct": true, "least_direct_gap_eV": 5.2, "density_g_per_cm3": 2.64, "volume_Å3_per_atom": 33.89, "magnetic_order": "none", "dimensions_of_bonding": 3, "is_polar": false, "nearest_neighbours_Å": {"K–Br": 3.24, "K–Cl": 3.24}, "neighbours": {"K1": "6 Br at 3.24 Å [KBr₆ octahedron]", "K2": "4 Br at 3.24 Å and 2 Cl at 3.24 Å [KBr₄Cl₂ octahedron]", "Br": "6 K at 3.24 Å", "Cl": "6 K at 3.24 Å"}, "lowest_mixture_of_other_formulas": [{"formula": "KBr", "space_group": "Fm-3m", "share_of_atoms": 0.75, "formation_energy_eV_per_atom": -1.979, "structure_is_from": "the Materials Project"}, {"formula": "KCl", "space_group": "Fm-3m", "share_of_atoms": 0.25, "formation_energy_eV_per_atom": -2.288, "structure_is_from": "the Materials Project"}], "energy_above_that_mixture_meV_per_atom": 7}, "notes_on_the_results": {"notes": ["The crystal's relaxation began in space group Pm with 8 atoms in the primitive cell, and ended within 0.03 Å of the higher symmetry of space group Pm-3m.", "Another structure of this formula, one from Alexandria in space group Cmmm, lies 3 meV per atom below the crystal, which counts as a tie, and has nearly the same volume.", "No moments survive from a start with parallel spins.", "The band gap is direct, at Γ."], "on_the_method": {"known_error": "On compounds with a large volume per atom in our tests, it missed measured formation enthalpies by 0.06 eV per atom and volumes by 1.7% on average. Its competing phases and elements may have used any of our builds. Put on one zero, their energies agreed within 0.13 meV per atom in nine of ten, but about one magnetic run in fifty ended in another state."}}, "run_times": {"relaxation_and_ground_state": ["The learned potential PET-MAD, first guess at the structure, which DFT may not use (8 atoms): 12 s on 4 vCPUs (AMD EPYC).", "r²SCAN+rVV10 single point (8 atoms, 36 k-points, spin-polarised): 28 s on 4 vCPUs (Intel Xeon).", "r²SCAN+rVV10 relaxation (8 atoms, 36 k-points, 5 steps): 32 s on 4 vCPUs (Intel Xeon).", "r²SCAN+rVV10 relaxation (8 atoms, 128 k-points, 2 steps): 10 s on 16 vCPUs (Intel Xeon).", "r²SCAN+rVV10 single point with band energies (8 atoms, 36 k-points, bands at 96 k-points): 14 s on 16 vCPUs (Intel Xeon).", "r²SCAN+rVV10 single point with band energies (8 atoms, 36 k-points, bands at 5 k-points): 15 s on 4 vCPUs (Intel Xeon).", "Together these used 12 vCPU-minutes."]}}